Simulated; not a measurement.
{"formula": "SrBi2O6", "space_group": "P-31m", "property": "an insulator's quasiparticle gap, as photoemission measures it", "method": {"name": "G₀W₀, starting from the crystal as relaxed in r²SCAN", "program": "dft", "settings": {"start": "PBE"}, "as_run": ["G₀W₀ from PBE, by the DFT code, on the structure that r²SCAN relaxed in the DFT code, with the screening's full dependence on frequency and without spin–orbit coupling or phonons."], "by_quantity": ["band gap, least direct gap: G₀W₀ from PBE"], "in_general": "One step of many-body perturbation theory corrects a starting functional's band edges for screened exchange and correlation. Excitons, phonons and spin–orbit coupling, which usually lower absorption edges, are left out. Started from r²SCAN it averaged 0.1 eV above 24 simple solids' measured gaps, and started from HSE06 0.3, scattering by 0.2. From r²SCAN, shallow filled d levels left gaps too narrow, by 1.4 eV in CuCl and 0.5 in ZnO, probably partly because our basis is incomplete. The DFT code calculates the quasiparticle levels. Our own scripts extrapolate them in plane waves and k-points, interpolate the corrections onto the crystal's denser bands, and for heavy atoms may estimate spin–orbit coupling from its effect in r²SCAN.", "caveats": ["One step of GW depends on its start. From PBE it usually leaves gaps too narrow, most with shallow filled d levels, or where it more than doubles PBE's gap."]}, "notes": ["G₀W₀ from PBE, by the DFT code, on the structure that r²SCAN relaxed in the DFT code, with the screening's full dependence on frequency and without spin–orbit coupling or phonons."], "caution": "Some of these results are doubtful; see the notes after them.", "structure": {"cell": {"a": 5.571, "c": 5.369}, "sites": [["Sr", "1a", 0, 0, 0], ["Bi", "2d", "1/3", "2/3", 0.5], ["O", "6k", 0.3706, 0, 0.2831]], "relaxed_in": "r²SCAN", "starting_structure": "a measured one from the Crystallography Open Database"}, "values": {"band_gap_by_G₀W₀_from_PBE_in_eV": 2.85, "least_direct_gap_by_G₀W₀_from_PBE_in_eV": 3.07, "excess_of_the_least_direct_gap_over_the_band_gap_by_G₀W₀_from_PBE_in_eV": 0.22}, "notes_on_the_results": {"notes": ["Band gap by G₀W₀: 2.85 eV, indirect, from a point near k = (0.33, 0.33, 0.2) to Γ. The least direct gap is 3.07 eV, at Γ. Here k is in the reciprocal axes of the conventional cell.", "In PBE, G₀W₀'s two edge states lie 1.40 eV apart. With bare exact exchange in place of PBE's exchange and correlation they would lie 9.8 eV apart, so screening takes back 7.0 eV. The quasiparticles' weights Z are 0.70 at the top and 0.77 at the bottom.", "Convergence: 36 k-points, with the screening and the empty bands cut off at 100 eV, give an unconverged 2.70 eV. Extrapolating the mesh, from 24 and 36 points, changes that by +0.03 eV. Extrapolating the basis, by runs with harder PAW files and cutoffs of up to 260 eV on a coarser mesh, and by a remainder that is fitted to higher cutoffs in small cells, changes it by +0.12 eV. An edge lies between the mesh's points, where the correction is interpolated. The numerical error is about ±0.06 eV, mostly from the basis.", "Spin–orbit coupling widens r²SCAN's gap by 0.03 eV."], "on_the_method": {"caveats": ["An edge lies between the mesh's points, where the correction is interpolated. The numerical error is about ±0.06 eV, mostly from the basis."], "uncertainty_of_the_calculation": {"band gap": "0.06 eV"}}}, "run_times": {"this_calculation": ["G₀W₀@PBE quasiparticle energies with their ground state, 6 runs (9 atoms): from 10 s (3 k-points, 366 bands, 100 eV screening cutoff) to 2.2 min (3 k-points, 1,420 bands, 260 eV screening cutoff) on 4 vCPUs (AMD EPYC), summing to 6.1 min.", "r²SCAN single point with band energies (9 atoms, 80 k-points, bands at 11 k-points): 6 s on 4 vCPUs (Intel Xeon 6975P-C).", "r²SCAN+SOC single point with band energies (9 atoms, 80 k-points, with a search for the band edges over many further k-points): 10 s on 16 vCPUs (AMD EPYC).", "Together these used 27 vCPU-minutes."]}}